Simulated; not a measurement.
{"formula": "Nb3Be2", "space_group": "P4/mbm", "property": "plasma frequency and Fermi velocity", "method": {"name": "r²SCAN", "program": "The DFT code and BoltzTraP2 26.3.1", "known_error": "In our tests on 28 metals, its plasma frequencies missed the measured ones by 13% in the median and were mostly too high, most of all in the magnets Fe and FeSn, at 1.7 and 2.6 times the measured."}, "notes": ["BoltzTraP2 interpolated the bands from 896 irreducible k-points. The sums over the Fermi surface are at 300 K, without spin–orbit coupling. The plasma frequency is Drude's, unscreened. All electrons are taken to have one mean free path λ, which isn't calculated. Correlations that make electrons heavier are left out."], "structure": {"cell": {"a": 6.509, "c": 3.362}, "sites": [["Nb", "2a", 0, 0, 0], ["Nb", "4h", 0.1796, 0.6796, 0.5], ["Be", "4g", 0.3864, 0.8864, 0]], "relaxed_in": "r²SCAN", "starting_structure": "a calculated one from the Materials Project"}, "values": {"plasma_frequency_eV": 4.47, "rms_fermi_velocity_1e5_m_per_s": 3.63, "resistivity_times_mean_free_path_1e-16_ohm_m2": 9.42, "lowest_plasma_frequency_eV": 4.01, "highest_plasma_frequency_eV": 5.27, "resistivity_times_mean_free_path_along_best_axis_1e-16_ohm_m2": 7.47, "resistivity_times_mean_free_path_along_worst_axis_1e-16_ohm_m2": 10.8}, "ground_state": {"method": "r²SCAN", "program": "dft", "energy_above_hull_meV_per_atom": 0, "magnetic_order": "none"}, "notes_on_the_results": {"notes": ["The plasma frequency is 4.01 eV in the ab plane and 5.27 along c, with a root mean square of 4.47. On their own k-mesh, these sums have 0.83 states per eV and atom at the Fermi level.", "The resistivity times λ is 10.8 × 10⁻¹⁶ Ω m² in the ab plane and 7.47 along c, with a harmonic mean of 9.42."]}, "run_times": {"this_property": ["r²SCAN single point with band energies (10 atoms, 300 k-points, bands at 64 k-points): 11 s on 4 vCPUs (AMD EPYC).", "r²SCAN single point with band energies, 6 runs (10 atoms, 300 k-points): from 8 s (bands at 320 k-points) to 15 s (bands at 896 k-points) on 16 vCPUs, summing to 65 s.", "BoltzTraP2, band interpolation and Boltzmann transport, 4 runs (10 atoms, 12 bands): from 6 s (64 irreducible k-points) to 10 s (896 irreducible k-points) on 4 vCPUs (AMD EPYC), summing to 30 s.", "Together these used 20 vCPU-minutes."]}}